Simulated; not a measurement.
{"series": "On amorphous AlF₃, BL₃ hands one L to one Al atom, and leaves with one of the surface's halogen atoms", "what_changes": "the ligand L", "about": "These values are gathered from the members' own records, and the series may have further members that aren't given here. A pair of members is compared in the methods that have both. The methods disagree on it if two put it in opposite orders, each by more than any stated margin, and it's otherwise too close to tell if one is within that margin. Signs are counted likewise. A percentage is null where the mean size is within the margin. Agreement between methods doesn't show that they're right.", "quantities": [{"quantity": "the barrier from the lowest earlier minimum on the surface to the saddle, in eV", "methods_and_checks": ["A model of a step in thermal atomic layer etching. Materials and reagents are varied systematically, so this pair needn't be a known or workable etch. A star marks what is bound to the surface. Each gas is the one written molecule, though some would condense or form dimers, as those of Al and Ga do strongly. Plane-wave PAW DFT on slabs in the DFT code, with no zero-point terms. A learned potential proposed the structures, r²SCAN+rVV10 converged them, and any other method is a single point on those. This sort missed our check against the temperatures at which chlorosilanes begin to exchange Cl for F on fluoride powders, which tests only an order. Over 14 cases, the path's highest point over the free reagent in r²SCAN+rVV10 put 16 of 22 like pairs (73%) in the measured order, where the mark was 75% and chance gives 50%. No other reagent or sort of surface was tested. Si(CH₃)₄, which doesn't react, lay above SiCl₄ on 5 of the 5 fluorides that have both values, where the mark was 5 of 6. No single step's measured barrier was found. RPBE has no dispersion term, so can put a state that dispersion binds, as it does a large adsorbed molecule, far too high. The methods' agreement is therefore also counted without it. A search with twice the effort and another seed led DFT to a highest saddle or a product over 0.1 eV lower in 8 of 28 repeated cases (by up to 1.19 eV), and to another sort of outcome in 3. On bare oxides alone, it found a lower one in 4 of 7. "], "members": [{"member": "CH₃", "note": "F* + B(CH₃)₃ → CH₃* + BF(CH₃)₂. B goes to a terminal F of the same Al atom. No path was converged up to one of its minima, so a higher saddle may lie there. Its own record lists a doubt.", "r²SCAN+rVV10": 1.02, "HSE06-D3(BJ)": 1.05, "rev-vdW-DF2": 0.95, "RPBE": 0.79, "ωB97M-V": 1.0}, {"member": "Cl", "note": "F* + BCl₃ → Cl* + BFCl₂. B goes to a terminal F of the same Al atom. Its own record lists a doubt. It counts from the gas bound at another site.", "r²SCAN+rVV10": 0.57, "HSE06-D3(BJ)": 0.57, "rev-vdW-DF2": 0.57, "RPBE": 0.45, "ωB97M-V": 0.53}], "agreement": {"margin": 0.03, "all methods but RPBE": {"on_each_member's_sign": {"agree": 2, "disagree": 0}, "on_each_pair's_order": {"agree": 1, "disagree": 0}}, "all methods": {"on_each_member's_sign": {"agree": 2, "disagree": 0}, "on_each_pair's_order": {"agree": 1, "disagree": 0}}, "HSE06-D3(BJ) against r²SCAN+rVV10": {"on_each_member's_sign": {"agree": 2, "disagree": 0}, "on_each_pair's_order": {"agree": 1, "disagree": 0}, "mean_difference": 0.015, "mean_absolute_difference_as_percent_of_the_mean_size": 1.9, "mean_absolute_difference_in_changes_between_members_as_percent_of_their_mean_size": 6.7}, "rev-vdW-DF2 against r²SCAN+rVV10": {"on_each_member's_sign": {"agree": 2, "disagree": 0}, "on_each_pair's_order": {"agree": 1, "disagree": 0}, "mean_difference": -0.035, "mean_absolute_difference_as_percent_of_the_mean_size": 4.4, "mean_absolute_difference_in_changes_between_members_as_percent_of_their_mean_size": 15.6}, "ωB97M-V against r²SCAN+rVV10": {"on_each_member's_sign": {"agree": 2, "disagree": 0}, "on_each_pair's_order": {"agree": 1, "disagree": 0}, "mean_difference": -0.03, "mean_absolute_difference_as_percent_of_the_mean_size": 3.8, "mean_absolute_difference_in_changes_between_members_as_percent_of_their_mean_size": 4.4}, "RPBE against r²SCAN+rVV10": {"on_each_member's_sign": {"agree": 2, "disagree": 0}, "on_each_pair's_order": {"agree": 1, "disagree": 0}, "mean_difference": -0.175, "mean_absolute_difference_as_percent_of_the_mean_size": 22.0, "mean_absolute_difference_in_changes_between_members_as_percent_of_their_mean_size": 24.4}}}, {"quantity": "the largest rise on the whole way from the reactants to the products, any desorption included, in eV", "methods_and_checks": ["A model of a step in thermal atomic layer etching. Materials and reagents are varied systematically, so this pair needn't be a known or workable etch. A star marks what is bound to the surface. Each gas is the one written molecule, though some would condense or form dimers, as those of Al and Ga do strongly. Plane-wave PAW DFT on slabs in the DFT code, with no zero-point terms. A learned potential proposed the structures, r²SCAN+rVV10 converged them, and any other method is a single point on those. This sort missed our check against the temperatures at which chlorosilanes begin to exchange Cl for F on fluoride powders, which tests only an order. Over 14 cases, the path's highest point over the free reagent in r²SCAN+rVV10 put 16 of 22 like pairs (73%) in the measured order, where the mark was 75% and chance gives 50%. No other reagent or sort of surface was tested. Si(CH₃)₄, which doesn't react, lay above SiCl₄ on 5 of the 5 fluorides that have both values, where the mark was 5 of 6. No single step's measured barrier was found. RPBE has no dispersion term, so can put a state that dispersion binds, as it does a large adsorbed molecule, far too high. The methods' agreement is therefore also counted without it. A search with twice the effort and another seed led DFT to a highest saddle or a product over 0.1 eV lower in 8 of 28 repeated cases (by up to 1.19 eV), and to another sort of outcome in 3. On bare oxides alone, it found a lower one in 4 of 7. "], "members": [{"member": "CH₃", "note": "F* + B(CH₃)₃ → CH₃* + BF(CH₃)₂. B goes to a terminal F of the same Al atom. No path was converged up to one of its minima, so a higher saddle may lie there. Its own record lists a doubt.", "r²SCAN+rVV10": 1.02, "HSE06-D3(BJ)": 1.05, "rev-vdW-DF2": 0.95, "RPBE": 1.06, "ωB97M-V": 1.0}, {"member": "Cl", "note": "F* + BCl₃ → Cl* + BFCl₂. B goes to a terminal F of the same Al atom. Its own record lists a doubt.", "r²SCAN+rVV10": 0.7, "HSE06-D3(BJ)": 0.61, "rev-vdW-DF2": 0.57, "RPBE": 0.55, "ωB97M-V": 0.67}], "agreement": {"margin": 0.03, "all methods but RPBE": {"on_each_member's_sign": {"agree": 2, "disagree": 0}, "on_each_pair's_order": {"agree": 1, "disagree": 0}}, "all methods": {"on_each_member's_sign": {"agree": 2, "disagree": 0}, "on_each_pair's_order": {"agree": 1, "disagree": 0}}, "HSE06-D3(BJ) against r²SCAN+rVV10": {"on_each_member's_sign": {"agree": 2, "disagree": 0}, "on_each_pair's_order": {"agree": 1, "disagree": 0}, "mean_difference": -0.03, "mean_absolute_difference_as_percent_of_the_mean_size": 7.0, "mean_absolute_difference_in_changes_between_members_as_percent_of_their_mean_size": 37.5}, "rev-vdW-DF2 against r²SCAN+rVV10": {"on_each_member's_sign": {"agree": 2, "disagree": 0}, "on_each_pair's_order": {"agree": 1, "disagree": 0}, "mean_difference": -0.1, "mean_absolute_difference_as_percent_of_the_mean_size": 11.6, "mean_absolute_difference_in_changes_between_members_as_percent_of_their_mean_size": 18.7}, "ωB97M-V against r²SCAN+rVV10": {"on_each_member's_sign": {"agree": 2, "disagree": 0}, "on_each_pair's_order": {"agree": 1, "disagree": 0}, "mean_difference": -0.025, "mean_absolute_difference_as_percent_of_the_mean_size": 2.9, "mean_absolute_difference_in_changes_between_members_as_percent_of_their_mean_size": 3.1}, "RPBE against r²SCAN+rVV10": {"on_each_member's_sign": {"agree": 2, "disagree": 0}, "on_each_pair's_order": {"agree": 1, "disagree": 0}, "mean_difference": -0.055, "mean_absolute_difference_as_percent_of_the_mean_size": 11.0, "mean_absolute_difference_in_changes_between_members_as_percent_of_their_mean_size": 59.4}}}, {"quantity": "the saddle's energy from the gas, in eV", "methods_and_checks": ["A model of a step in thermal atomic layer etching. Materials and reagents are varied systematically, so this pair needn't be a known or workable etch. A star marks what is bound to the surface. Each gas is the one written molecule, though some would condense or form dimers, as those of Al and Ga do strongly. Plane-wave PAW DFT on slabs in the DFT code, with no zero-point terms. A learned potential proposed the structures, r²SCAN+rVV10 converged them, and any other method is a single point on those. This sort missed our check against the temperatures at which chlorosilanes begin to exchange Cl for F on fluoride powders, which tests only an order. Over 14 cases, the path's highest point over the free reagent in r²SCAN+rVV10 put 16 of 22 like pairs (73%) in the measured order, where the mark was 75% and chance gives 50%. No other reagent or sort of surface was tested. Si(CH₃)₄, which doesn't react, lay above SiCl₄ on 5 of the 5 fluorides that have both values, where the mark was 5 of 6. No single step's measured barrier was found. RPBE has no dispersion term, so can put a state that dispersion binds, as it does a large adsorbed molecule, far too high. The methods' agreement is therefore also counted without it. A search with twice the effort and another seed led DFT to a highest saddle or a product over 0.1 eV lower in 8 of 28 repeated cases (by up to 1.19 eV), and to another sort of outcome in 3. On bare oxides alone, it found a lower one in 4 of 7. "], "members": [{"member": "CH₃", "note": "F* + B(CH₃)₃ → CH₃* + BF(CH₃)₂. B goes to a terminal F of the same Al atom. No path was converged up to one of its minima, so a higher saddle may lie there. Its own record lists a doubt.", "r²SCAN+rVV10": 0.38, "HSE06-D3(BJ)": 0.47, "rev-vdW-DF2": 0.46, "RPBE": 1.06, "ωB97M-V": 0.38}, {"member": "Cl", "note": "F* + BCl₃ → Cl* + BFCl₂. B goes to a terminal F of the same Al atom. Its own record lists a doubt.", "r²SCAN+rVV10": -0.15, "HSE06-D3(BJ)": -0.11, "rev-vdW-DF2": -0.01, "RPBE": 0.55, "ωB97M-V": -0.17}], "agreement": {"margin": 0.03, "all methods but RPBE": {"on_each_member's_sign": {"agree": 1, "disagree": 0, "too_close_to_tell": 1}, "on_each_pair's_order": {"agree": 1, "disagree": 0}}, "all methods": {"on_each_member's_sign": {"agree": 1, "disagree": 1}, "on_each_pair's_order": {"agree": 1, "disagree": 0}}, "HSE06-D3(BJ) against r²SCAN+rVV10": {"on_each_member's_sign": {"agree": 2, "disagree": 0}, "on_each_pair's_order": {"agree": 1, "disagree": 0}, "mean_difference": 0.065, "mean_absolute_difference_as_percent_of_the_mean_size": 24.5, "mean_absolute_difference_in_changes_between_members_as_percent_of_their_mean_size": 9.4}, "rev-vdW-DF2 against r²SCAN+rVV10": {"on_each_member's_sign": {"agree": 1, "disagree": 0, "too_close_to_tell": 1}, "on_each_pair's_order": {"agree": 1, "disagree": 0}, "mean_difference": 0.11, "mean_absolute_difference_as_percent_of_the_mean_size": 41.5, "mean_absolute_difference_in_changes_between_members_as_percent_of_their_mean_size": 11.3}, "ωB97M-V against r²SCAN+rVV10": {"on_each_member's_sign": {"agree": 2, "disagree": 0}, "on_each_pair's_order": {"agree": 1, "disagree": 0}, "mean_difference": -0.01, "mean_absolute_difference_as_percent_of_the_mean_size": 3.8, "mean_absolute_difference_in_changes_between_members_as_percent_of_their_mean_size": 3.8}, "RPBE against r²SCAN+rVV10": {"on_each_member's_sign": {"agree": 1, "disagree": 1}, "on_each_pair's_order": {"agree": 1, "disagree": 0}, "mean_difference": 0.69, "mean_absolute_difference_as_percent_of_the_mean_size": 260.4, "mean_absolute_difference_in_changes_between_members_as_percent_of_their_mean_size": 3.8}}}, {"quantity": "the adsorption energy, in eV", "methods_and_checks": ["A model of a step in thermal atomic layer etching. Materials and reagents are varied systematically, so this pair needn't be a known or workable etch. A star marks what is bound to the surface. Each gas is the one written molecule, though some would condense or form dimers, as those of Al and Ga do strongly. Plane-wave PAW DFT on slabs in the DFT code, with no zero-point terms. A learned potential proposed the structures, r²SCAN+rVV10 converged them, and any other method is a single point on those. This sort missed our check against the temperatures at which chlorosilanes begin to exchange Cl for F on fluoride powders, which tests only an order. Over 14 cases, the path's highest point over the free reagent in r²SCAN+rVV10 put 16 of 22 like pairs (73%) in the measured order, where the mark was 75% and chance gives 50%. No other reagent or sort of surface was tested. Si(CH₃)₄, which doesn't react, lay above SiCl₄ on 5 of the 5 fluorides that have both values, where the mark was 5 of 6. No single step's measured barrier was found. RPBE has no dispersion term, so can put a state that dispersion binds, as it does a large adsorbed molecule, far too high. The methods' agreement is therefore also counted without it. A search with twice the effort and another seed led DFT to a highest saddle or a product over 0.1 eV lower in 8 of 28 repeated cases (by up to 1.19 eV), and to another sort of outcome in 3. On bare oxides alone, it found a lower one in 4 of 7. "], "members": [{"member": "CH₃", "note": "F* + B(CH₃)₃ → CH₃* + BF(CH₃)₂. Its own record lists a doubt.", "r²SCAN+rVV10": -0.64, "HSE06-D3(BJ)": -0.58, "rev-vdW-DF2": -0.49, "RPBE": 0.27, "ωB97M-V": -0.62}, {"member": "Cl", "note": "F* + BCl₃ → Cl* + BFCl₂. Its own record lists a doubt.", "r²SCAN+rVV10": -0.72, "HSE06-D3(BJ)": -0.68, "rev-vdW-DF2": -0.58, "RPBE": 0.1, "ωB97M-V": -0.7}], "agreement": {"margin": 0.03, "all methods but RPBE": {"on_each_member's_sign": {"agree": 2, "disagree": 0}, "on_each_pair's_order": {"agree": 1, "disagree": 0}}, "all methods": {"on_each_member's_sign": {"agree": 0, "disagree": 2}, "on_each_pair's_order": {"agree": 1, "disagree": 0}}, "HSE06-D3(BJ) against r²SCAN+rVV10": {"on_each_member's_sign": {"agree": 2, "disagree": 0}, "on_each_pair's_order": {"agree": 1, "disagree": 0}, "mean_difference": 0.05, "mean_absolute_difference_as_percent_of_the_mean_size": 7.4, "mean_absolute_difference_in_changes_between_members_as_percent_of_their_mean_size": 25.0}, "rev-vdW-DF2 against r²SCAN+rVV10": {"on_each_member's_sign": {"agree": 2, "disagree": 0}, "on_each_pair's_order": {"agree": 1, "disagree": 0}, "mean_difference": 0.145, "mean_absolute_difference_as_percent_of_the_mean_size": 21.3, "mean_absolute_difference_in_changes_between_members_as_percent_of_their_mean_size": 12.5}, "ωB97M-V against r²SCAN+rVV10": {"on_each_member's_sign": {"agree": 2, "disagree": 0}, "on_each_pair's_order": {"agree": 1, "disagree": 0}, "mean_difference": 0.02, "mean_absolute_difference_as_percent_of_the_mean_size": 2.9, "mean_absolute_difference_in_changes_between_members_as_percent_of_their_mean_size": 0.0}, "RPBE against r²SCAN+rVV10": {"on_each_member's_sign": {"agree": 0, "disagree": 2}, "on_each_pair's_order": {"agree": 1, "disagree": 0}, "mean_difference": 0.865, "mean_absolute_difference_as_percent_of_the_mean_size": 127.2, "mean_absolute_difference_in_changes_between_members_as_percent_of_their_mean_size": 112.5}}}, {"quantity": "the reaction energy, in eV", "methods_and_checks": ["A model of a step in thermal atomic layer etching. Materials and reagents are varied systematically, so this pair needn't be a known or workable etch. A star marks what is bound to the surface. Each gas is the one written molecule, though some would condense or form dimers, as those of Al and Ga do strongly. Plane-wave PAW DFT on slabs in the DFT code, with no zero-point terms. A learned potential proposed the structures, r²SCAN+rVV10 converged them, and any other method is a single point on those. This sort missed our check against the temperatures at which chlorosilanes begin to exchange Cl for F on fluoride powders, which tests only an order. Over 14 cases, the path's highest point over the free reagent in r²SCAN+rVV10 put 16 of 22 like pairs (73%) in the measured order, where the mark was 75% and chance gives 50%. No other reagent or sort of surface was tested. Si(CH₃)₄, which doesn't react, lay above SiCl₄ on 5 of the 5 fluorides that have both values, where the mark was 5 of 6. No single step's measured barrier was found. RPBE has no dispersion term, so can put a state that dispersion binds, as it does a large adsorbed molecule, far too high. The methods' agreement is therefore also counted without it. A search with twice the effort and another seed led DFT to a highest saddle or a product over 0.1 eV lower in 8 of 28 repeated cases (by up to 1.19 eV), and to another sort of outcome in 3. On bare oxides alone, it found a lower one in 4 of 7. "], "members": [{"member": "CH₃", "note": "F* + B(CH₃)₃ → CH₃* + BF(CH₃)₂. Its own record lists a doubt.", "r²SCAN+rVV10": 0.31, "HSE06-D3(BJ)": 0.25, "rev-vdW-DF2": 0.24, "RPBE": 0.24, "ωB97M-V": 0.25}, {"member": "Cl", "note": "F* + BCl₃ → Cl* + BFCl₂. Its own record lists a doubt.", "r²SCAN+rVV10": -0.28, "HSE06-D3(BJ)": -0.31, "rev-vdW-DF2": -0.23, "RPBE": -0.21, "ωB97M-V": -0.32}], "agreement": {"margin": 0.03, "all methods but RPBE": {"on_each_member's_sign": {"agree": 2, "disagree": 0}, "on_each_pair's_order": {"agree": 1, "disagree": 0}}, "all methods": {"on_each_member's_sign": {"agree": 2, "disagree": 0}, "on_each_pair's_order": {"agree": 1, "disagree": 0}}, "HSE06-D3(BJ) against r²SCAN+rVV10": {"on_each_member's_sign": {"agree": 2, "disagree": 0}, "on_each_pair's_order": {"agree": 1, "disagree": 0}, "mean_difference": -0.045, "mean_absolute_difference_as_percent_of_the_mean_size": 15.3, "mean_absolute_difference_in_changes_between_members_as_percent_of_their_mean_size": 5.1}, "rev-vdW-DF2 against r²SCAN+rVV10": {"on_each_member's_sign": {"agree": 2, "disagree": 0}, "on_each_pair's_order": {"agree": 1, "disagree": 0}, "mean_difference": -0.01, "mean_absolute_difference_as_percent_of_the_mean_size": 20.3, "mean_absolute_difference_in_changes_between_members_as_percent_of_their_mean_size": 20.3}, "ωB97M-V against r²SCAN+rVV10": {"on_each_member's_sign": {"agree": 2, "disagree": 0}, "on_each_pair's_order": {"agree": 1, "disagree": 0}, "mean_difference": -0.05, "mean_absolute_difference_as_percent_of_the_mean_size": 16.9, "mean_absolute_difference_in_changes_between_members_as_percent_of_their_mean_size": 3.4}, "RPBE against r²SCAN+rVV10": {"on_each_member's_sign": {"agree": 2, "disagree": 0}, "on_each_pair's_order": {"agree": 1, "disagree": 0}, "mean_difference": 0.0, "mean_absolute_difference_as_percent_of_the_mean_size": 23.7, "mean_absolute_difference_in_changes_between_members_as_percent_of_their_mean_size": 23.7}}}]}